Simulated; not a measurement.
{"formula": "Ba3(BO3)As", "space_group": "P6_3/mmc", "property": "point defect", "of": {"defect": "La on Ba's site", "site": ["Ba", "2b", 0, 0, 0.25]}, "method": {"name": "r²SCAN supercell at one k-point, searched from several starting structures in PBEsol, relaxed in VASP, given its energies by single points in our DFT code, corrected for its size, and set against HSE06's band edges", "program": "VASP 6.6.1 for the supercells' structures, with our DFT code for their energies, our DFT code for the band edges and the permittivity, and pydefect 0.10.1 for the correction", "known_error": "Twenty donors' levels were 0.15 eV from measured ones on average, but the seven deeper than 0.1 eV were 0.4 off and the worst 1.4; formation energies were 0.5 eV off for Schottky and Frenkel pairs, nearly all in halides, and a like calculation of neutral oxygen vacancies was 0.8 eV off. All those tests but the oxygen vacancies' had VASP's energies for the supercells, and not our DFT code's. The cells weren't relaxed again in our DFT code, which would usually change the energies only slightly."}, "notes": ["Charges from +1 to −1 were calculated, in a supercell of 48 atoms whose images lie 9.6 Å apart. There, at one mean-value k-point, away from Γ, VASP relaxed nine defect structures with PBEsol, and then, with r²SCAN, the best at each charge that the defect held. A relaxation stops, often at its first step in the second functional, once it is predicted to gain under 4 meV more in the first or 8 meV in the second, and that gain is counted. One that runs out of steps may have up to 50 meV left. The size correction (after Kumagai and Oba) uses a static permittivity of 13.6 to 15.2 by axis. Of two sites it is on the one that is lowest at a charge of +1, by 0.50 eV in PBEsol. Its other charges were started only there, and on another site its levels may differ.", "Only the nearest neighbours are listed, so longer bonds may be left out.", "The remaining notes are on the crystal's structure and ground state.", "The gap in r²SCAN is typically 20 to 30% too narrow, by our tests."], "caution": "Some of these results are doubtful; see the notes after them.", "values": {"host_band_gap_eV": 2.29, "stable_charges": [1, 0], "further_charges_may_be_stable": true, "transition_levels": [{"charges": "+1/0", "above_valence_band_eV": 2.23, "below_conduction_band_eV": 0.06, "kind": "shallow donor"}], "formation_energy_with_fermi_level_at_valence_band_top_eV": {"+1": -0.94, "0": 1.29}, "formation_energy_with_fermi_level_in_mid_gap_eV": 0.21, "growth_for_these_energies": {"favours_the_defect": "most", "chemical_potentials_from_elements_at_0_K_eV": {"La": -1.99, "Ba": -1.27}, "in_equilibrium_with": ["solid LaAs from the Materials Project", "solid LaB₆ from the Materials Project", "solid La₂O₃ from the Materials Project", "solid La₂₆O₂₇(BO₃)₈ from the Materials Project"]}}, "structure": {"cell": {"a": 5.534, "c": 13.914}, "sites": [["Ba", "2b", 0, 0, 0.25], ["Ba", "4f", "1/3", "2/3", 0.6021], ["B", "2c", "1/3", "2/3", 0.25], ["As", "2a", 0, 0, 0], ["O", "6h", 0.4782, 0.9564, 0.25]], "relaxed_in": "r²SCAN", "starting_structure": "a measured one from the Crystallography Open Database"}, "ground_state": {"method": "r²SCAN", "program": "our DFT code", "energy_above_hull_meV_per_atom": 0, "magnetic_order": "none"}, "notes_on_the_results": {"notes": ["Aligned by the mean electrostatic potential, HSE06's valence-band top lies 0.30 eV below r²SCAN's, and its conduction-band bottom 0.20 eV above r²SCAN's, whose gap is 1.80 eV with the supercell's settings. Unless it is said below, a deep level stays put while those edges move, so its depth changes by that edge's shift.", "The formation energies and levels are from single points in our DFT code with r²SCAN, at the same k-point, on the structures that VASP relaxed: the perfect cell's and the defect's at a charge of +1. The elements' energies are our DFT code's too, as the chemical potentials are. The structures, the spins, the orbitals that decide which states count and the band masses are VASP's. So are r²SCAN's own gap and band edges above.", "The level (+1/0) is shallow: no deeper state of its electron was found by a search that began in PBEsol, and a hydrogen-like model with a calculated band mass of 0.94 free-electron masses binds it by roughly 0.064 eV.", "At a charge of +1, it has 6 O at 2.63 Å, 3 B at 3.08 Å and 2 As at 3.30 Å, where Ba had 6 O at 2.77 Å, 3 B at 3.19 Å and 2 As at 3.48 Å.", "Where La has a partly filled d or f shell, its levels are less sure, since r²SCAN misplaces such a shell. At a charge of −1 the extra electrons spread widely from each of the search's usual starting structures that settled in PBEsol, whose conduction band lies too low. So four distorted starting structures were relaxed again at a k-point where that band lies 0.15 eV higher. None gave a settled structure with those electrons localised in the gap. A DX centre isn't ruled out.", "O₂ is taken as no richer than at 1000 K and 1 bar, and all else is at 0 K. With the Fermi level less than 0.94 eV above the valence-band top its energy is below zero, so it would form until it had pushed the Fermi level back."]}, "run_times": {"this_property": ["Our DFT code, r²SCAN single point, 3 runs: from 8 s (16 atoms, 32 k-points) to 21 s (48 atoms, 1 k-point, charged cell) on 4 vCPUs, summing to 41 s.", "Our DFT code, HSE06 single point with band energies (16 atoms, 32 k-points, bands at 1 k-point): 52 s on 16 vCPUs (AMD EPYC).", "Our DFT code, r²SCAN single point with band energies (16 atoms, 81 k-points, bands at 4 k-points): 14 s on 4 vCPUs (AMD EPYC).", "Our DFT code, r²SCAN DFPT Γ-point phonons, permittivity and Born charges with their ground state (16 atoms, 50 k-points, further k-points of its own for the field's response): 59 s on 16 vCPUs (AMD EPYC).", "pydefect, finite-size charge corrections, 9 runs: 2 to 3 s each on 4 vCPUs, summing to 24 s.", "Its runs, timed or not, include those on the perfect crystal, and any on an element, but not those behind its hull of competing phases."]}}